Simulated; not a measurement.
{"formula": "Ge8Te7Se", "space_group": "R3m", "property": "surface energy and band edges", "of": {"face": "(0 0 0 1)", "terminations": ["4 Te, with 4 Ge at 1.47 Å beneath it as cut", "4 Ge, with Se at 1.31 Å beneath it as cut"]}, "method": {"name": "r²SCAN+rVV10 on a slab", "program": "dft"}, "notes": ["The slab's two sides differ, so its energy and stress are their means, and any pair of numbers is in the order of the terminations.", "The slab is bare and stoichiometric. A learned potential (PET-OMat) chose its cut.", "The values leave out spin–orbit coupling."], "caution": "Some of these results are doubtful; see the notes after them.", "structure": {"cell": {"a": 8.284, "c": 21.624}, "sites": [["Ge", "3a", 0, 0, 0], ["Ge", "3a", 0, 0, 0.4993], ["Ge", "9b", 0.1585, 0.8415, 0.8318], ["Ge", "9b", 0.1654, 0.8346, 0.334], ["Te", "3a", 0, 0, 0.2663], ["Te", "9b", 0.1665, 0.8335, 0.0991], ["Te", "9b", 0.1666, 0.8334, 0.5991], ["Se", "3a", 0, 0, 0.7716]], "relaxed_in": "r²SCAN+rVV10", "starting_structure": "an ordered model of a disordered alloy, made by putting other elements into a structure from the Materials Project or the Crystallography Open Database and relaxing it with the learned potential PET-OMat", "slab": {"atoms": 48, "thickness_A": 21.6, "surface_cell": {"a": 8.28, "b": 8.28, "gamma": 120.0}}}, "values": {"mean_surface_energy_J_per_m2": null, "ionisation_energy_eV": null, "electron_affinity_eV": null}, "ground_state": {"method": "r²SCAN+rVV10", "program": "dft", "energy_above_hull_meV_per_atom": 37, "magnetic_order": "none"}, "notes_on_the_results": {"notes": ["As cut, the slab seems to have an electric field inside, from a polar cut or from charge that passes between its sides, and it wasn't relaxed. Another termination of this face needn't have one. Such a field tilts a slab's levels, and makes its energy depend on its thickness. So its figures are unreliable, and none is given as a value.", "The cut breaks 15.1 Ge–Te (3.19 to 3.22 Å) bonds per nm², besides 5.0 Ge–Te (3.33 Å) contacts, for the two new faces together.", "The remaining notes are on the crystal's structure and ground state.", "In r²SCAN+rVV10, a gap as narrow as this crystal's is often half the real one, or less."], "on_the_method": {"known_error": "None applies, since it gives no value."}}, "run_times": {"this_property": ["The learned potential PET-OMat, first guess at the structure, which DFT may not use (16 atoms): 11 s on 4 vCPUs (Intel Xeon).", "The learned potential PET-OMat, screening and relaxations of candidate slabs, 6 runs (at most 128 atoms): from 51 s (1 face) to 4.7 min (12 faces) on 16 vCPUs, summing to 10 min.", "r²SCAN+rVV10 single point, 27 runs: from 20 s (48 atoms, 4 k-points, cell with vacuum) to 6.2 min (80 atoms, 35 k-points, cell with vacuum) on 16 vCPUs (AMD EPYC), summing to 39 min.", "r²SCAN+rVV10 single point, 7 runs (16 atoms): from 35 s (80 k-points) to 3.5 min (441 k-points) on 4 vCPUs, summing to 9.7 min.", "r²SCAN+rVV10 relaxation in a fixed cell, 3 runs (6 k-points, cell with vacuum): from 55 s (48 atoms, 5 steps) to 2.5 min (80 atoms, 6 steps) on 16 vCPUs (AMD EPYC), summing to 5.5 min.", "r²SCAN+rVV10 relaxation in a fixed cell (48 atoms, 6 k-points, cell with vacuum, 5 steps): 5 s on one H100 GPU.", "r²SCAN+rVV10 single point with band energies, 2 runs (80 atoms, 12 k-points, bands at 17 k-points, cell with vacuum): 4.4 to 4.5 min each on 16 vCPUs (AMD EPYC).", "r²SCAN+rVV10 single point with band energies, 2 runs (16 atoms, bands at 1 k-point): 18 s (50 k-points) and 22 s (4×4×4 k-mesh) on 4 vCPUs (AMD EPYC).", "HSE06 single point with band energies (16 atoms, 50 k-points, bands at 3 k-points): 1.8 min on 16 vCPUs (AMD EPYC).", "HSE06 single point, 2 runs (48 atoms, 4 k-points, cell with vacuum): 31 to 33 min each on 32 vCPUs (AMD EPYC).", "Together these used 52 vCPU-hours and 5 s of an H100.", "These runs were for 12 cuts of its faces together."]}}